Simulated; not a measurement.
{"formula": "Nb2NiIr", "space_group": "P4/mmm", "property": "electric field gradients and quadrupole couplings", "method": {"name": "r²SCAN", "program": "our DFT code", "known_error": "These runs use's own PAW data, which differ from the ground state's."}, "notes": ["The gradients are for atoms at rest. Vzz is the tensor's principal value of largest size. A coupling is the size of eQVzz/h, for the isotope's tabulated quadrupole moment Q (Stone, IAEA, INDC(NDS)-0833, 2021).", "Spin–orbit coupling is left out, which can move the gradients at and beside Ir. In our tests it moved some heavy elements' by next to nothing, and Bi's in Bi₂Se₃ by over half."], "caution": "Some of these results are doubtful; see the notes after them.", "structure": {"cell": {"a": 3.922, "c": 3.892}, "sites": [["Nb", "2e", 0, 0.5, 0.5], ["Ni", "1a", 0, 0, 0], ["Ir", "1c", 0.5, 0.5, 0]], "relaxed_in": "r²SCAN", "starting_structure": "a calculated one from the Alexandria database"}, "values": {"sites": {"Nb": {"Vzz_1e21_V_per_m2": 2.85, "asymmetry": 0.18, "isotope": "93Nb", "quadrupole_coupling_size_MHz": 22.0, "highest_NQR_line_MHz": 3.66}, "Ni": {"Vzz_1e21_V_per_m2": -3.02, "asymmetry": 0.0, "isotope": "61Ni", "quadrupole_coupling_size_MHz": 11.8, "highest_NQR_line_MHz": 5.91}, "Ir": {"Vzz_1e21_V_per_m2": -4.4, "asymmetry": 0.0, "Vzz_axis": "along c", "isotope": "191Ir", "quadrupole_coupling_size_MHz": 86.8, "highest_NQR_line_MHz": 43.4}}}, "ground_state": {"method": "r²SCAN", "program": "our DFT code", "energy_above_hull_meV_per_atom": 79, "magnetic_order": "none"}, "notes_on_the_results": {"notes": ["By Löwdin's projections in our DFT code, Ir's d orbitals hold 7.93 electrons, and dxy + dx²−y² − (dxz + dyz)/2 − dz² is +0.02, with z along the axis of Vzz. These counts move charge from anions to cations, so they compare only between sites with like neighbours, and to about 0.03 electron. A positive imbalance makes Vzz more positive, but uneven p orbitals, which aren't counted, often outweigh it.", "The gradient at Ir is less sure than the known error says.", "The gradient at Ni is less sure than the known error says. In our repeats of gradients over 0.3 × 10²¹ V/m² that passed our other checks, our DFT code's and VASP's sizes differed by over a quarter at 17 of 48 sites of Ni, against 4% of the sites of most other elements.", "At Nb and Ni, a coarser mesh of k-points may change the gradient by up to a quarter, or by 0.04 × 10²¹ V/m² where it is small."]}, "run_times": {"this_property": ["Our DFT code, r²SCAN single point with electric field gradients (4 atoms, 16,000 k-points): 39 s on 4 vCPUs (Intel Xeon).", "Our DFT code, r²SCAN single point with electric field gradients on a coarser k-mesh as a check (4 atoms, 6,300 k-points): 75 s on 4 vCPUs (Intel Xeon).", "Our DFT code, r²SCAN single point (4 atoms, 3,528 k-points): 32 s on 4 vCPUs (AMD EPYC).", "Together these used 9.7 vCPU-minutes."]}}